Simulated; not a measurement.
{"formula": "LaCuSn3", "space_group": "Cmmm", "property": "relaxed structure and formation energy", "method": {"name": "r²SCAN", "program": "dft", "known_error": "On alloys and other crystals with few anions or none in our tests, it missed measured formation enthalpies by 0.05 eV per atom and volumes by 1.5% on average. Its competing phases and elements may have used any of our builds. Put on one zero, their energies agreed within 0.13 meV per atom in nine of ten, but about one magnetic run in fifty ended in another state."}, "notes": ["A learned potential took the relaxation's first steps, and DFT finished it. No distortion of lower symmetry was looked for, except any that an order of spins or orbitals brings, so the crystal may be unstable against one.", "The values with spin–orbit coupling rest on a further run, with no atom moved. All the others leave it out.", "The hull is built from a list of measured and predicted phases of these elements, in the same method. Most of those were relaxed by a learned potential and then loosely by DFT, which in a few left the potential's cell as it was.", "In our tests the cohesive energies of 22 transition metals missed by 0.4 eV per atom on average, and a compound carries its elements' errors in proportion.", "The states at the Fermi level are averaged over about 0.1 eV.", "A label such as Sn1 counts that element's sites, in the structure's order.", "The formation energy is relative to double hcp La, fcc Cu and grey Sn.", "Our list of phases has no other structure of this formula, so none was compared.", "r²SCAN puts grey tin, the reference for Sn, about 0.1 eV per atom too far below white tin, the metal (against the real difference in Mehl et al., arXiv:2010.07168). So a metal's formation energy can be about 0.1 eV too high for each Sn atom, as our fit to measured intermetallics also finds, with a wide scatter. That changes its energy above the hull only where elemental Sn is a competing phase."], "structure": {"cell": {"a": 4.622, "b": 23.797, "c": 4.614}, "sites": [["La", "4i", 0, 0.1675, 0], ["Cu", "4j", 0, 0.3891, 0.5], ["Sn", "4i", 0, 0.4406, 0], ["Sn", "4j", 0, 0.0596, 0.5], ["Sn", "4j", 0, 0.2839, 0.5]], "relaxed_in": "r²SCAN", "before_relaxation": {"source": "a calculated one from the Alexandria database", "space_group": "Cmmm", "cell": {"a": 4.689, "b": 24.059, "c": 4.575}, "sites": [["La", "4i", 0, 0.1677, 0], ["Cu", "4j", 0, 0.3876, 0.5], ["Sn", "4i", 0, 0.4407, 0], ["Sn", "4j", 0, 0.06, 0.5], ["Sn", "4j", 0, 0.283, 0.5]]}}, "values": {"formation_energy_eV_per_atom": -0.468, "energy_above_hull_meV_per_atom": 14, "cohesive_energy_eV_per_atom": 3.99, "band_gap_eV": 0.0, "states_at_fermi_level_per_eV_per_atom": 0.34, "unenhanced_sommerfeld_coefficient_mJ_per_K2_per_mol_of_atoms": 0.81, "density_g_per_cm3": 7.31, "volume_Å3_per_atom": 25.37, "magnetic_order": "none", "formation_energy_with_spin_orbit_eV_per_atom": -0.469, "band_gap_with_spin_orbit_eV": 0.0, "states_at_fermi_level_with_spin_orbit_per_eV_per_atom": 0.34, "dimensions_of_bonding": 3, "is_polar": false, "nearest_neighbours_Å": {"Cu–Sn": 2.5, "La–Sn": 3.45}, "neighbours": {"La": "10 Sn (2 at 3.45, 6 at 3.46 and 2 at 3.61 Å) and 4 Cu at 3.53 Å", "Cu": "5 Sn (1 at 2.50 and 4 at 2.61 Å) and 4 La at 3.53 Å", "Sn1": "2 Cu at 2.61 Å, 5 Sn (1 at 2.83 and 4 at 3.27 Å) and 2 La at 3.46 Å", "Sn2": "2 Cu at 2.61 Å, 5 Sn (1 at 2.84 and 4 at 3.27 Å) and 2 La at 3.45 Å", "Sn3": "1 Cu at 2.50 Å, 2 Sn at 2.82 Å and 6 La (4 at 3.46 and 2 at 3.61 Å)"}, "lowest_mixture_of_other_formulas": [{"formula": "La2CuSn6", "space_group": "Amm2", "share_of_atoms": 0.6, "formation_energy_eV_per_atom": -0.526, "structure_is_from": "Alexandria"}, {"formula": "LaCu2Sn2", "space_group": "P4/nmm", "share_of_atoms": 0.333, "formation_energy_eV_per_atom": -0.501, "structure_is_from": "the Materials Project"}, {"formula": "Sn", "share_of_atoms": 0.067}], "energy_above_that_mixture_meV_per_atom": 14}, "notes_on_the_results": {"notes": ["The relaxed crystal is itself among the listed phases, one from Alexandria.", "No lower state came from starting with parallel or opposed spins."]}, "run_times": {"relaxation_and_ground_state": ["The learned potential PET-MAD, first guess at the structure, which DFT may not use (10 atoms): 12 s on 4 vCPUs (AMD EPYC).", "r²SCAN single point, 8 runs (10 atoms): from 13 s (128 k-points, light settings) to 34 s (128 k-points, spin-polarised, light settings) on 4 vCPUs (AMD EPYC), summing to 2.7 min.", "r²SCAN single point, 5 runs: from 13 s (10 atoms, 432 k-points) to 27 s (20 atoms, 98 k-points, spin-polarised, light settings) on 16 vCPUs (AMD EPYC), summing to 1.8 min.", "r²SCAN relaxation, 2 runs (10 atoms, 5 steps): 11 s (144 k-points) and 21 s (432 k-points) on 16 vCPUs (AMD EPYC).", "r²SCAN single point with band energies (10 atoms, 243 k-points, bands at 152 k-points): 15 s on 16 vCPUs (AMD EPYC).", "r²SCAN single point with density of states (10 atoms, 100 k-points, 800-point k-mesh for the density of states): 13 s on 16 vCPUs (AMD EPYC).", "r²SCAN+SOC single point with density of states (10 atoms, 100 k-points, 800-point k-mesh for the density of states): 37 s on 16 vCPUs (AMD EPYC).", "Together these used 66 vCPU-minutes."]}}